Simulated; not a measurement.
{"material": "TiRe on AlGaSb₂(001)", "family": "metallic compounds on III–V and II–VI semiconductors", "design": {"semiconductor": "AlGaSb2", "face": "(001)", "contact": "TiRe"}, "name": "TiRe on AlGaSb₂(001)", "semiconductor": "AlGaSb2", "semiconductor_face": "(001)", "contact": "TiRe", "contact_structure": "relaxed from COD 1523516", "contact_space_group": "Pm-3m", "spin": "none, so any magnetic order is left out", "terminating_element": null, "segregated_element": null, "method": "Periodic cells of alternating semiconductor and contact, each with two interfaces and its own orientation of the contact, which takes the strain. The learned potential PET-MAD chose each cell's endings and arrangement. Our DFT code then relaxed all but the semiconductor's middle in r²SCAN (PAW, 480 eV). A barrier joins r²SCAN's Fermi level to the bulk's HSE06 band edges through the electrostatic potential in that middle, with spin–orbit coupling in the valence edge. It and the interface energy are means of the cell's two interfaces. The interface energy is against the bulk semiconductor and the strained contact, whose strain energy is the learned potential's, at the chemical potentials given, which are in the middle of any range that is left free, and against the pure element for any added atoms. That with no reservoir has each cell at the potentials that favour it least, of those that the two crystals allow with the difference between the two mixed elements held as given. A relaxation has settled once its forces are under 0.12 eV/Å and the next step promises under 0.03 eV, or once they are under 0.35 eV/Å and two steps have gained under 0.03 eV.", "check_against_measurements": {"summary": "This method failed its comparison with measurements on such contacts. Against 47 published barriers of cleanly laid contacts on III–V crystals, nearly all pure metals and two on an antimony-covered face, it was 0.30 eV off (root mean square), and 0.19 eV too low on average. The difference between two contacts on one crystal was 0.22 eV off, which is worse than the 0.17 eV of predicting none, though the difference between two semiconductors under one metal did beat that. These compounds, the ordered alloys and interface energies are unchecked. So these values are this method's, and aren't known to be a real contact's.", "properties": {}}, "notes": ["with one cell, the barrier is that of the arrangement found, and another search could give a different one", "every interface is clean and at 0 K; the search lets the outer 3 to 4 Å of each crystal mix, which for a reactive metal can take up most or all of the contact, as that may be only 11 Å thick", "the search is short and can miss the lowest arrangement, and the barriers have no image lowering or band bending", "the k-mesh is shifted to leave out the zone's centre, so states at a band's very edge aren't sampled; a negative barrier means that the Fermi level lies in the band, and its size is rough", "VASP supplied the band edges' small steps from the k-mesh to the true extrema, and the spin–orbit shift", "the two mixed elements' chemical potentials differ as the energies of formation of AlSb and GaSb do, or as nearly as the contact allows", "AlGaSb₂ is an ordered crystal, which stands for the alloy with equal parts", "a parent compound's calculated gap is 0.2 to 0.4 eV too narrow, so this crystal's is probably narrower than the real alloy's"], "caution": "Some of these results are doubtful; see the notes after them.", "electron_barrier_eV": 0.58, "hole_barrier_eV": 0.27, "hse06_band_gap_eV": 0.85, "interface_energy_J_per_m2": 0.54, "interface_energy_with_no_reservoir_J_per_m2": 1.01, "values_are": "means over the cells", "cells_without_a_result": 0, "barrier_standard_error_eV": 0.22, "barrier_standard_error_is": "from the difference between a cell's two interfaces", "chemical_potentials_against_the_elements_eV": {"Al": -0.3, "Ga": -0.23, "Sb": -0.23, "Ti": -0.44, "Re": -0.44}, "cells": [{"contact_face": "(100)", "contact_strains_percent": [-0.7, -0.7], "area_angstrom2": 38.0, "formula": "Al8Ga12Re16Sb18Ti20", "electron_barrier_eV": 0.58, "hole_barrier_eV": 0.27, "interface_energy_J_per_m2": 0.54, "rough_electron_barriers_at_the_semiconductors_upper_and_lower_faces_from_the_field_in_its_middle_eV": [0.36, 0.8], "k_mesh": [4, 4, 1], "largest_force_eV_per_angstrom": 0.104, "relaxation_settled": true, "thickest_mixed_layer_angstrom": 0.0, "contact_atoms": 36, "contact_atoms_over_3.6_angstrom_from_the_semiconductors": 20, "structure_from_the_learned_potential": {"lattice_angstrom": [[4.358, 4.358, 0.0], [-4.358, 4.358, 0.0], [2.114, -2.162, 42.471]], "species": ["Ti", "Ti", "Ti", "Ti", "Re", "Re", "Re", "Re", "Ti", "Ti", "Ti", "Ti", "Ga", "Ga", "Sb", "Sb", "Al", "Al", "Sb", "Sb", "Ga", "Ga", "Sb", "Sb", "Al", "Al", "Sb", "Sb", "Ga", "Ga", "Sb", "Sb", "Al", "Al", "Sb", "Sb", "Ga", "Ga", "Sb", "Sb", "Al", "Al", "Sb", "Sb", "Ga", "Ga", "Sb", "Sb", "Ga", "Ga", "Ti", "Ti", "Ti", "Ti", "Re", "Re", "Re", "Re", "Ti", "Ti", "Ti", "Ti", "Re", "Re", "Re", "Re", "Ti", "Ti", "Ti", "Ti", "Re", "Re", "Re", "Re"], "cartesian_positions_angstrom": [[-2.176, 4.36, -18.166], [2.182, 4.361, -18.16], [0.004, 2.181, -18.162], [0.003, 6.539, -18.162], [-2.176, 6.543, -16.591], [2.182, 6.536, -16.591], [-0.001, 8.718, -16.53], [0.006, 4.36, -16.53], [-2.173, 4.362, -15.111], [0.004, 6.541, -15.084], [0.004, 2.183, -15.084], [2.185, 4.362, -15.072], [-0.015, 4.363, -13.581], [-4.331, 4.363, -13.581], [2.182, 6.532, -13.108], [-2.178, 6.554, -13.111], [-2.181, 5.681, -10.528], [-2.181, 3.045, -10.524], [-0.001, 6.536, -9.241], [-0.002, 2.181, -9.242], [-0.051, 0.001, -7.702], [0.049, 4.358, -7.698], [2.179, 4.358, -6.152], [-2.179, 4.358, -6.152], [2.179, 2.179, -4.608], [2.179, 6.537, -4.608], [0.0, 6.537, -3.064], [0.0, 2.179, -3.064], [0.0, 0.0, -1.532], [0.0, 4.358, -1.532], [2.179, 4.358, 0.0], [-2.179, 4.358, 0.0], [2.179, 2.179, 1.544], [2.179, 6.537, 1.544], [0.0, 6.537, 3.088], [0.0, 2.179, 3.088], [0.0, 0.0, 4.62], [0.0, 4.358, 4.62], [2.179, 4.358, 6.152], [-2.179, 4.358, 6.152], [2.179, 2.179, 7.684], [2.179, 6.537, 7.684], [-0.001, 6.533, 9.252], [-0.001, 2.169, 9.252], [-0.03, 4.352, 10.773], [4.329, 4.351, 10.789], [2.12, 6.564, 13.101], [2.12, 2.206, 13.101], [-0.066, 4.386, 13.25], [4.294, 4.386, 13.271], [-0.061, 6.56, 15.009], [-0.061, 2.207, 15.01], [2.114, 4.382, 15.023], [-2.239, 4.382, 15.023], [4.294, 4.381, 16.456], [-0.065, 4.381, 16.46], [2.116, 2.202, 16.467], [2.116, 6.56, 16.467], [-0.064, 6.559, 18.074], [-0.064, 2.2, 18.075], [2.115, 4.38, 18.076], [-2.244, 4.38, 18.076], [2.115, 6.556, 19.62], [4.294, 4.377, 19.618], [-0.064, 4.377, 19.619], [2.115, 2.198, 19.62], [2.116, 4.377, 21.191], [-0.063, 6.556, 21.191], [-0.063, 2.198, 21.191], [-2.242, 4.377, 21.191], [2.116, 6.555, 22.765], [4.296, 4.376, 22.759], [-0.063, 4.376, 22.759], [2.117, 2.197, 22.764]]}, "structure_relaxed_in_r2scan": {"lattice_angstrom": [[4.358, 4.358, 0.0], [-4.358, 4.358, 0.0], [2.117, -2.168, 42.457]], "species": ["Ti", "Ti", "Ti", "Ti", "Re", "Re", "Re", "Re", "Ti", "Ti", "Ti", "Ti", "Ga", "Ga", "Sb", "Sb", "Al", "Al", "Sb", "Sb", "Ga", "Ga", "Sb", "Sb", "Al", "Al", "Sb", "Sb", "Ga", "Ga", "Sb", "Sb", "Al", "Al", "Sb", "Sb", "Ga", "Ga", "Sb", "Sb", "Al", "Al", "Sb", "Sb", "Ga", "Ga", "Sb", "Sb", "Ga", "Ga", "Ti", "Ti", "Ti", "Ti", "Re", "Re", "Re", "Re", "Ti", "Ti", "Ti", "Ti", "Re", "Re", "Re", "Re", "Ti", "Ti", "Ti", "Ti", "Re", "Re", "Re", "Re"], "cartesian_positions_angstrom": [[-2.176, 4.36, -18.14], [2.182, 4.36, -18.121], [0.003, 2.181, -18.129], [0.003, 6.539, -18.129], [-2.176, 6.547, -16.535], [2.182, 6.533, -16.535], [-0.003, 8.719, -16.502], [0.01, 4.36, -16.502], [-2.174, 4.363, -15.167], [0.004, 6.541, -15.114], [0.005, 2.182, -15.114], [2.184, 4.363, -15.075], [-0.04, 4.362, -13.486], [-4.309, 4.361, -13.485], [2.183, 6.56, -13.078], [-2.175, 6.524, -13.077], [-2.178, 5.677, -10.497], [-2.178, 3.043, -10.496], [0.001, 6.538, -9.224], [0.001, 2.18, -9.223], [-0.046, 0.001, -7.683], [0.046, 4.359, -7.682], [2.179, 4.358, -6.152], [-2.179, 4.358, -6.152], [2.179, 2.179, -4.608], [2.179, 6.537, -4.608], [0.0, 6.537, -3.064], [0.0, 2.179, -3.064], [0.0, 0.0, -1.532], [0.0, 4.358, -1.532], [2.179, 4.358, 0.0], [-2.179, 4.358, 0.0], [2.179, 2.179, 1.544], [2.179, 6.537, 1.544], [0.0, 6.537, 3.088], [0.0, 2.179, 3.088], [0.0, 0.0, 4.62], [0.0, 4.358, 4.62], [2.179, 4.358, 6.152], [-2.179, 4.358, 6.152], [2.175, 2.179, 7.676], [2.174, 6.538, 7.676], [-0.005, 6.537, 9.24], [-0.006, 2.181, 9.24], [-0.024, 4.359, 10.792], [4.335, 4.36, 10.787], [2.127, 6.551, 12.966], [2.126, 2.193, 12.963], [-0.06, 4.372, 13.219], [4.298, 4.373, 13.212], [-0.055, 6.552, 15.097], [-0.054, 2.193, 15.098], [2.124, 4.371, 15.108], [-2.235, 4.372, 15.108], [4.301, 4.372, 16.468], [-0.057, 4.371, 16.467], [2.122, 2.192, 16.493], [2.122, 6.55, 16.491], [-0.058, 6.55, 18.097], [-0.058, 2.192, 18.096], [2.121, 4.371, 18.096], [-2.237, 4.371, 18.096], [2.119, 6.55, 19.636], [4.299, 4.371, 19.637], [-0.059, 4.371, 19.637], [2.122, 2.192, 19.636], [2.12, 4.371, 21.215], [-0.06, 6.55, 21.218], [-0.06, 2.192, 21.214], [-2.239, 4.371, 21.215], [2.116, 6.551, 22.787], [4.3, 4.37, 22.778], [-0.059, 4.372, 22.778], [2.12, 2.192, 22.788]]}}], "notes_on_the_results": {"notes": ["the search could add or remove atoms at the chemical potentials given, as if from a reservoir, and the interface energy includes what that gained; had the two crystals been their only source, with pure elements left over or the alloy's proportions shifted, the same cells would give 1.01 J/m², or less if those elements reacted in turn", "along (001) this ordered alloy is a stack of pure planes, and the search tried only three of each face's four endings, so which parent compound's layer meets the contact, and a surplus of up to a plane, may come from that limit or from only a slight preference"]}, "run_times": ["structure search with the learned potential PET-MAD (74 atoms): 521 s on 16 vCPUs (AMD EPYC).", "r²SCAN relaxation in our DFT code (74 atoms): 80 s on 16 vCPUs (AMD EPYC).", "r²SCAN single point in our DFT code (74 atoms): 216 s on 16 vCPUs (AMD EPYC)."]}